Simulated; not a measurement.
{"formula": "EuYbSi4N7", "space_group": "P6_3mc", "property": "Bader charges", "method": {"name": "r²SCAN, with Bader's analysis of the density", "program": "our DFT code", "known_error": "In our tests on over 100 crystals, our DFT code's and VASP's mean charges of an element differed by 0.01 e in the median, and by about 0.3 e at most, in perchlorates, where our DFT code's match a calculation with all the electrons."}, "notes": ["Sites are numbered by element in the order of the structure's list, and are given only where an element's atoms differ by 0.05 e or more.", "A Bader charge is not an oxidation state: in a salt it's usually smaller, and in an alloy it also counts how the atoms share the space.", "Our own script averages the atoms' charges, and gives any maximum of the density on a bond between two like atoms of a non-metal or metalloid to those atoms.", "The values leave out spin–orbit coupling.", "The remaining notes are on the crystal's structure and ground state.", "r²SCAN can make the volume of a compound of divalent Eu 5% too small. r²SCAN binds trivalent Yb too weakly, by about 0.6 eV for each Yb atom beyond its usual error, and divalent YbCl₂ by 0.4, in our tests against measurement. It also puts Yb's filled 4f levels too high, which narrows the gap of a compound of divalent Yb or closes it.", "r²SCAN can give a metal moments that are too large, or that the real one lacks, and can choose the wrong order."], "caution": "Some of these results are doubtful; see the notes after them.", "structure": {"cell": {"a": 5.978, "c": 9.774}, "sites": [["Eu", "2b", "1/3", "2/3", 0], ["Yb", "2b", "1/3", "2/3", 0.3654], ["Si", "2a", 0, 0, 0.44], ["Si", "6c", 0.1735, 0.8265, 0.6742], ["N", "2a", 0, 0, 0.2497], ["N", "6c", 0.1534, 0.8466, 0.5008], ["N", "6c", 0.4897, 0.5103, 0.7257]], "relaxed_in": "r²SCAN", "starting_structure": "a measured one from the Crystallography Open Database"}, "values": {"mean_charges_e": null}, "ground_state": {"method": "r²SCAN", "program": "our DFT code", "energy_above_hull_meV_per_atom": 0, "magnetic_order": "antiferromagnetic", "kind_of_order_is_decided_in_this_method": false}, "notes_on_the_results": {"notes": ["A run for this analysis departs from the ground state's: a moment differs by 1.52 μB. So one of the two isn't converged, or they are in different states. For that reason its figures, which follow, don't count as the crystal's values.", "Bader charges, in e, as each element's mean: Eu +1.64, Yb +1.98, Si +3.15 and N −2.32.", "Where an element's atoms differ, their charges by site are: N1 −2.39, N2 −2.31 and N3 −2.30.", "The atoms' regions have mean volumes, in Å³, of: Eu 18.4, Yb 12.0, Si 3.3 and N 15.4.", "The remaining notes are on the crystal's structure and ground state.", "The magnetic order is undecided, since the lowest states are too close to rank with confidence.", "Its orbitals stay ordered only under a strain of 1.5%, more than they cause, so that was kept, and its energy is a little above its minimum.", "A distortion to a lower symmetry shifts atoms by up to 0.01 Å, which is averaged out in the structure that is given.", "The ground state's Fermi level lies about 0.1 eV below a gap of about 1.8 eV, with 2 holes between them for every 26 atoms. r²SCAN puts europium's filled 4f states too high, which often closes a gap. In that functional the crystal's electrons nearly fill whole bands, so the real one may well be a semiconductor.", "A further run with spin–orbit coupling ended with markedly other moments than the ground state's, which may or may not be the coupling's doing."]}, "run_times": {"this_property": ["Our DFT code, r²SCAN single point with Bader charges, with its SCF unconverged (26 atoms, 336 k-points, spin-polarised): 8.4 min on 16 vCPUs (AMD EPYC).", "Our DFT code, r²SCAN single point with Bader charges (26 atoms, 336 k-points, spin-polarised): 17 min on 32 vCPUs (AMD EPYC).", "Together these used 11 vCPU-hours."]}}